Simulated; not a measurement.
{"formula": "ZnO", "space_group": "P6_3mc", "property": "band gap's change with temperature", "method": {"name": "the non-adiabatic theory of Allen, Heine and Cardona, with r²SCAN's electrons and harmonic phonons from displaced atoms in a supercell, and a learned potential's thermal expansion", "program": "VASP 6.6.1, with our DFT code for the Born charges, the electronic permittivity and the expansion's effect on the gap; UPET 0.3.1 for the learned potentials; phonopy 4.13.0 to test the phonons; and our own scripts for the force constants, the longest polar waves, Fröhlich's estimate and the expansion", "known_error": "In our tests on tetrahedral group IV, III–V and II–VI semiconductors, 12 slopes near 300 K were typically 12% off measurement, mostly too gentle, and 15 zero-point shifts 40% off (most against the values in Miglio et al., arXiv:2011.12765), mostly too large in size, but other crystals may err far more: in LiH the method missed nearly all of the gap's measured fall from 0 to 300 K."}, "notes": ["Each shift, and each change of the cell, is from the static crystal, whose atoms are at rest. A band edge's shift is positive upward in energy. The edges' wave vectors are the ground state's, and a real or warm crystal may order its valleys otherwise. Excitons, spin–orbit coupling and the phonons' anharmonicity are left out.", "The thermal expansion is by the quasi-harmonic approximation to first order, in the learned potential PET-OMAD, on a structure that the potential relaxed and DFT didn't. Its strains are put on the cell that is given, and DFT gives their effect on the gap.", "Such potentials' expansions are typically 10 to 20% off measurement, and sometimes far more, and they often err on which axis expands more.", "The phonons were calculated in one supercell, of 72 atoms and with one wave vector for its electrons, and interpolated to a mesh of 34×34×22, with a correction for longer polar waves.", "A broadening of the levels by 20 meV leaves the polar phonons' part of the slope unsure by about 20%, and usually too steep.", "The interpolation has the atoms' dipoles but not their quadrupoles, which overstates the piezoelectric coupling to sound, and can steepen the gap's fall by a few hundredths of a meV/K.", "Fröhlich's binding, αħω, is what the field of the polar phonons alone would give a carrier at its band edge, and is only for comparison. Its mass is the square of the mean of √m over directions and over the edge's bands, a polar phonon's energy from the edge.", "The gap at 300 K is the ground state's gap plus the shift, so it has that gap's error.", "The remaining notes are on the crystal's structure and ground state.", "The gap of an oxide of Zn, Cd, In or tetravalent Sn in r²SCAN is often half the real one."], "values": {"slope_at_300_K_meV_per_K": -0.4, "zero_point_shift_meV": -228, "shift_at_300_K_meV": -300, "change_from_0_to_300_K_meV": -72, "band_gap_at_300_K_in_r²SCAN_eV": 0.94, "by_vibrations_at_a_fixed_lattice": {"slope_at_300_K_meV_per_K": -0.38, "zero_point_shift_meV": -217, "shift_at_300_K_meV": -287}, "by_thermal_expansion": {"slope_at_300_K_meV_per_K": -0.02, "zero_point_shift_meV": -11, "shift_at_300_K_meV": -13}, "valence_edge_at_a_fixed_lattice": {"at": "Γ", "slope_at_300_K_meV_per_K": 0.2, "zero_point_shift_meV": 141, "shift_at_300_K_meV": 178}, "conduction_edge_at_a_fixed_lattice": {"at": "Γ", "slope_at_300_K_meV_per_K": -0.18, "zero_point_shift_meV": -77, "shift_at_300_K_meV": -109}, "frohlich_coupling": {"hole": 2.0, "electron": 0.73}, "frohlich_binding_meV": {"hole": 139, "electron": 51}, "frohlich_mass_m_e": {"hole": 1.5, "electron": 0.2}, "mean_electronic_permittivity": 4.4, "mean_static_permittivity": 9.0, "mean_polar_phonon_meV": 70, "mean_phonon_meV": 40, "rms_displacement_along_one_axis_pm": {"O": {"0 K": 5.4, "300 K": 8.7}, "Zn": {"0 K": 4.3, "300 K": 9.0}}, "volume_change_in_a_learned_potential_percent": {"0 K": 0.74, "300 K": 0.85}, "axes_change_at_300_K_in_a_learned_potential_percent": {"a": 0.28, "c": 0.29}}, "measured": ["The measured band gap is 3.44 eV, at an unstated temperature, by polarised photoreflectance, on a single crystal, taken here to be of the form with space group P6_3mc (quoted by Pedesseau et al., arXiv:1612.05575, 2016).", "The measured zero-point shift of the gap is −164 meV, from the gap's dependence on isotopic mass (quoted by Miglio et al., arXiv:2011.12765, 2020).", "A measured gap includes the effects of vibrations and of spin–orbit coupling, which usually narrow it, and an optical one is lower again by the exciton's binding. Where the gap is indirect, a value that isn't said to be direct or indirect may be the lowest direct gap.", "Measured: band gap 3.3 eV (adamantine, 300 K).", "Measured: band gap 3.4 eV (0 K).", "Measured: band gap 3.4 eV.", "Measured: electronic permittivity 3.72 (wurtzite, low temperature).", "Measured: electronic permittivity 3.7 (optical frequencies).", "Measured: electronic permittivity 3.76.", "Measured: static permittivity 8.8 (longitudinal-mode transducer).", "Measured: static permittivity 8.5 (300 K).", "Measured: static permittivity 8.75."], "structure": {"cell": {"a": 3.236, "c": 5.21}, "sites": [["Zn", "2b", "1/3", "2/3", 0], ["O", "2b", "1/3", "2/3", 0.3798]], "relaxed_in": "r²SCAN", "starting_structure": "a measured one from the Crystallography Open Database"}, "ground_state": {"method": "r²SCAN", "program": "our DFT code", "energy_above_hull_meV_per_atom": 0, "band_gap_eV": 1.24, "magnetic_order": "none"}, "notes_on_the_results": {"notes": ["A second learned potential, PET-MAD, gives its own expansion, likewise of a structure that it relaxed, which moves the gap by −10 meV at 0 K and −11 meV at 300 K, with a slope of −0.016 meV/K.", "Halving that mesh moves the shifts at 0 and 300 K by 11 and 0 meV, and the slope by 0.04 meV/K.", "In VASP's runs for the vibrations, the gap between the wave vectors of the ground state's edges is 1.23 eV before any shift."]}, "run_times": {"this_property": ["Our DFT code, r²SCAN single point, 8 runs (4 atoms): from 3 s (600 k-points) to 10 s (1,008 k-points) on 4 vCPUs (Intel Xeon), summing to 51 s.", "Our DFT code, r²SCAN DFPT permittivity and Born charges with their ground state (4 atoms, 600 k-points, 1,568-point k-mesh for the field's response in a reduced basis): 1.7 min on 4 vCPUs (Intel Xeon).", "The learned potential PET-OMAD, relaxation, and quasi-harmonic phonons in supercells (4-atom unit cell): 55 s on 4 vCPUs (AMD EPYC).", "Our DFT code, r²SCAN single point with band energies, 7 runs (4 atoms, 245 k-points, bands at 60 k-points): 3 to 9 s each on 4 vCPUs (Intel Xeon), summing to 47 s.", "The learned potential PET-MAD, relaxation, and quasi-harmonic phonons in supercells (4-atom unit cell): 71 s on 4 vCPUs (AMD EPYC)."]}}